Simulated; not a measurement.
{"formula": "SrTb2S4", "space_group": "Pnma", "property": "dielectric response", "method": {"name": "r²SCAN perturbation theory, at 0 K", "program": "our DFT code", "known_error": "In our tests against measurements, in r²SCAN, electronic permittivities of main-group and closed-shell compounds were typically 4% too high (65 crystals), and static ones under 20 were 4% off (85, mostly measured at room temperature), but no tested crystal had 4f in the core without being an oxide."}, "notes": ["The indices and the reflectance, at normal incidence, hold well below the gap and above the vibrations, and the polarisability is by Clausius and Mossotti's relation. A single permittivity is a mean over directions, and the single index and the reflectance follow from the mean electronic permittivity. The principal indices are listed lowest first, and the birefringence is their spread.", "Tensors have x along a and y in the plane of a and b, and a Born tensor is that of the atom at its site's listed position, with a row for each direction of the field. An element's sites are numbered in the structure's order.", "The listed frequencies are harmonic, at Γ and transverse, with each degenerate set given once. Stability away from Γ wasn't calculated.", "The remaining notes are on the crystal's structure and ground state.", "Tb is calculated as trivalent, with its 4f electrons held in the core, so their moment and levels are left out. Its PAW file is pslibrary's, regenerated with an added f projector that was set by agreement with VASP.", "The gap in r²SCAN is usually too narrow, but the 4f levels that are left out, above all Pr's and Tb's, can really lie inside a wide gap, and make the real one narrower still."], "structure": {"cell": {"a": 12.038, "b": 4.007, "c": 14.391}, "sites": [["Sr", "4c", 0.2428, 0.25, 0.1614], ["Tb", "4c", 0.0691, 0.25, 0.39], ["Tb", "4c", 0.0807, 0.25, 0.8988], ["S", "4c", 0.0852, 0.25, 0.579], ["S", "4c", 0.2922, 0.25, 0.8242], ["S", "4c", 0.3692, 0.25, 0.5268], ["S", "4c", 0.478, 0.25, 0.284]], "relaxed_in": "r²SCAN", "starting_structure": "a calculated one from the Materials Project"}, "values": {"static_permittivity": 16.5, "electronic_permittivity": 5.56, "ionic_permittivity": 10.9, "refractive_index": 2.36, "principal_refractive_indices": [2.311, 2.373, 2.389], "birefringence": 0.078, "reflectance_below_the_gap": 0.164, "electronic_polarisability_Å3_per_formula_unit": 25.0, "static_permittivity_tensor": [[18.2, 0, 0], [0, 16.1, 0], [0, 0, 15.2]], "electronic_permittivity_tensor": [[5.34, 0, 0], [0, 5.71, 0], [0, 0, 5.63]], "born_charges_e": [{"site": "Sr", "mean": 2.61, "tensor": [[2.8, 0, 0.02], [0, 2.4, 0], [0.11, 0, 2.62]]}, {"site": "Tb1", "mean": 3.94, "tensor": [[3.35, 0, -0.22], [0, 4.19, 0], [-0.07, 0, 4.28]]}, {"site": "Tb2", "mean": 3.85, "tensor": [[3.45, 0, -0.41], [0, 4.42, 0], [-0.27, 0, 3.69]]}, {"site": "S1", "mean": -2.55, "tensor": [[-2.34, 0, -0.06], [0, -2.8, 0], [0.09, 0, -2.5]]}, {"site": "S2", "mean": -2.61, "tensor": [[-2.96, 0, -0.08], [0, -2.79, 0], [-0.1, 0, -2.08]]}, {"site": "S3", "mean": -2.58, "tensor": [[-2.31, 0, 0.07], [0, -2.79, 0], [-0.05, 0, -2.65]]}, {"site": "S4", "mean": -2.66, "tensor": [[-1.99, 0, 0.5], [0, -2.62, 0], [0.63, 0, -3.37]]}], "infrared_active_frequencies_cm-1": [39, 52, 58, 63, 73, 89, 93, 98, 110, 120, 131, 132, 139, 140, 184, 185, 190, 190, 201, 203, 212, 221, 238, 239, 240, 259, 277, 279, 295, 299, 330, 332], "permittivity_that_each_adds": [0.8, 0.02, 0.02, 0.09, 0.02, 0.0, 0.12, 0.92, 0.57, 0.31, 0.12, 0.22, 0.01, 0.13, 3.36, 1.97, 0.04, 0.03, 1.21, 0.11, 0.0, 0.13, 0.04, 0.19, 0.25, 0.16, 0.01, 0.0, 0.0, 0.0, 0.0, 0.07], "other_optical_frequencies_cm-1": [39, 48, 51, 56, 62, 64, 70, 72, 78, 79, 82, 85, 86, 86, 99, 103, 115, 116, 124, 135, 139, 148, 153, 183, 190, 194, 195, 198, 208, 210, 213, 214, 218, 218, 220, 220, 224, 226, 237, 237, 237, 251, 257, 258, 282, 282, 303, 338, 346], "highest_polar_longitudinal_frequency_cm-1": 351}, "ground_state": {"method": "r²SCAN", "program": "our DFT code", "energy_above_hull_meV_per_atom": 0, "magnetic_order_without_4f_moments": "none"}, "notes_on_the_results": {"notes": ["Of the 10.9 that the ions add to the mean permittivity, 3.36 comes from the vibration at 184 cm⁻¹ (kinetic energy 77% S and 17% Tb), 1.97 from that at 185 cm⁻¹ (75% S and 24% Tb) and 1.21 from that at 201 cm⁻¹ (85% S and 15% Tb). The lowest vibration that adds 0.1 or more is at 39 cm⁻¹ (66% Tb and 27% S), and adds 0.80. The polar vibrations' mean frequency, weighted by what each adds and taken over inverse squares, is 106 cm⁻¹.", "The lowest optical vibration's kinetic energy is 66% Tb and 27% S, and the highest one's 92% S.", "The structure's symmetry forbids piezoelectricity."]}, "run_times": {"this_property": ["Our DFT code, r²SCAN DFPT Γ-point phonons, permittivity and Born charges with their ground state (28 atoms, 24 k-points, 160-point k-mesh for the field's response in a reduced basis): 25 min on 16 vCPUs (AMD EPYC)."]}}